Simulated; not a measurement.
{"formula": "LuGa2", "space_group": "Imma", "property": "surface energy and work function", "of": {"face": "(0 0 1)", "termination": "Lu, with 2 Ga at 0.80 Å beneath it as cut"}, "method": {"name": "r²SCAN on a slab", "program": "dft", "known_error": "In our r²SCAN tests, work functions were 0.2 eV too low on average and up to 0.7 (37 faces of 16 crystals), and five elements' mean surface energies within 21% of measurement; compounds' are untested."}, "notes": ["The surface stress is rough: in our test on one face of a metal, it went from 0.8 to 1.9 N/m with the mesh and the thickness.", "The cut breaks 42.4 Lu–Ga (3.05 to 3.49 Å), 7.1 Ga–Ga (2.66 Å) and 7.1 Lu–Lu (3.54 Å) bonds per nm², for the two new faces together.", "The slab is bare and stoichiometric. A learned potential (PET-OMat) chose its cut and starting positions, from which r²SCAN relaxed it. A reconstruction may have been missed, and no other thickness was tried."], "structure": {"cell": {"a": 4.152, "b": 6.812, "c": 8.028}, "sites": [["Lu", "4e", 0, 0.25, 0.0609], ["Ga", "8h", 0, 0.0505, 0.6599]], "relaxed_in": "r²SCAN", "starting_structure": "a calculated one from the Materials Project", "slab": {"atoms": 24, "thickness_A": 16.1, "surface_cell": {"a": 4.15, "b": 6.81, "gamma": 90.0}}}, "values": {"surface_energy_J_per_m2": 1.21, "work_function_eV": 3.09, "tensile_surface_stress_averaged_over_directions_N_per_m": 0.8, "outer_atoms_move_out_from_slab_middle_A": {"Lu": -0.23}}, "ground_state": {"method": "r²SCAN", "program": "dft", "energy_above_hull_meV_per_atom": 0, "magnetic_order": "none"}, "notes_on_the_results": {"notes": ["Another cut of this face gives 1.29 J/m²."]}, "run_times": {"this_property": ["The learned potential PET-OMat, first guess at the structure, which DFT may not use (6 atoms): 7 s on 4 vCPUs (Intel Xeon).", "The learned potential PET-OMat, screening and relaxations of candidate slabs, 3 runs (at most 112 atoms): from 24 s (1 face) to 91 s (12 faces) on 16 vCPUs, summing to 2.6 min.", "r²SCAN relaxation in a fixed cell, 4 runs (cell with vacuum): from 28 s (24 atoms, 54 k-points, 4 steps) to 51 s (30 atoms, 36 k-points, 5 steps) on 16 vCPUs (AMD EPYC), summing to 2.5 min.", "r²SCAN single point, 7 runs: from 12 s (6 atoms, 1,856 k-points) to 98 s (18 atoms, 196 k-points, cell with vacuum) on 16 vCPUs, summing to 4.8 min.", "Together these used 2.7 vCPU-hours.", "These runs were for 4 cuts of its faces together."]}}